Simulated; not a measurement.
{"formula": "WS2", "space_group": "P6_3/mmc", "property": "point defect", "of": {"defect": "V on W's site"}, "method": {"name": "HSE06 supercell at one k-point, with the atoms relaxed from where r²SCAN+rVV10 left them after a search in PBEsol, and corrected for its size, with r²SCAN+rVV10's changes of energy in a larger supercell of 114 atoms", "program": "VASP 6.6.1, with our DFT code for the band gap and the permittivities, and pydefect 0.10.1 for the correction", "known_error": "Twelve levels of V to Ni in five semiconductors, none an oxide or halide, lay 0.2 eV too near the valence band on average and up to 0.75; those tests had no larger supercell and no relaxation in the hybrid. This method failed a later check on 3d metals on a host atom's site, though it would have passed without the cases in Ge. It missed 10 of 29 measured levels, and we allowed at most a fifth. With each missed one put at a band edge, it was off by 22% of the gap on average, and a guess of mid-gap by 22%. That leaves out 16 more, which it hadn't settled or hadn't been run for. Of the 14 in hosts other than Ge it missed 1, and was off by 9%, against that guess's 22%."}, "notes": ["Charges from +1 to −1 were calculated, in a supercell of 54 atoms whose images lie 9.5 Å apart. There, at one mean-value k-point, away from Γ, VASP relaxed 13 defect structures with PBEsol, and then, with r²SCAN+rVV10, the best at each charge that the defect held. A relaxation stops, often at its first step in the second functional, once it is predicted to gain under 4 meV more in the first or 8 meV in the second, and that gain is counted. One that runs out of steps may have up to 50 meV left. The size correction (after Kumagai and Oba) uses a static permittivity of 5.4 to 13.3 by axis.", "Where V has a partly filled d or f shell, its levels are less sure, since its starting structures and spins are r²SCAN's, and a hybrid too can misplace such a shell.", "Only the nearest neighbours are listed, so longer bonds may be left out.", "The remaining notes are on the crystal's structure and ground state.", "The gap in r²SCAN+rVV10 is typically 20 to 30% too narrow, by our tests."], "structure": {"cell": {"a": 3.17, "c": 12.492}, "sites": [["W", "2c", "1/3", "2/3", 0.25], ["S", "4f", "1/3", "2/3", 0.6249]], "relaxed_in": "r²SCAN+rVV10", "starting_structure": "a measured one from the Crystallography Open Database"}, "values": {"host_band_gap_eV": 1.59, "stable_charges": [0, -1], "transition_levels": [{"charges": "0/-1", "above_valence_band_eV": 0.23, "below_conduction_band_eV": 1.35}], "capture_of_a_carrier": {"charge_before": 0, "captures": "electron", "zero_phonon_line_eV": 1.35, "relaxation_energy_eV": 0.01, "mean_phonon_energy_meV": null, "huang_rhys_factor": null, "classical_barrier_to_nonradiative_capture_eV": null, "emission_peak_if_radiative_eV": 1.34, "emission_width_at_300_K_eV": 0.05}}, "ground_state": {"method": "r²SCAN+rVV10", "program": "our DFT code", "energy_above_hull_meV_per_atom": 0, "magnetic_order": "none"}, "notes_on_the_results": {"notes": ["VASP then relaxed the perfect cell and three of the defect's structures in HSE06, on the same lattice but without dispersion forces. The perfect cell's atoms moved by up to 0.02 Å, which gained 0.13 eV, and the defect's structures were given the same moves beforehand. The valence-band top is the perfect cell's highest level, moved by r²SCAN's step from its k-point to the true top. The gap of 1.59 eV is HSE06's by our DFT code on r²SCAN's structure, plus the 0.01 eV by which relaxing widened it at the cell's k-point. These values leave out spin–orbit coupling, which narrows the ground state's gap by 0.05 eV.", "With r²SCAN+rVV10, VASP also relaxed the states that are stable or nearly so in a larger supercell, of 114 atoms whose images lie 13.8 Å apart, and corrected them likewise. That changed their energies by 0.00 eV at 0 and −0.03 eV at −1. HSE06 wasn't run in that cell, and its energies at those charges are given the same changes.", "As the Fermi level rises through the gap, the defect's charge goes from 0 to −1. (0/−1) lies 0.23 eV above the valence-band top and 1.35 eV below the conduction-band bottom. No positive state was found to be stable in the gap (though the crossing (+1/0) lies only 0.19 eV inside the valence band).", "Counting from the valence-band top, the study from r²SCAN+rVV10's energies, in HSE06's gap of 1.58 eV on r²SCAN's structure, has (0/−1) shallow, about 0.094 eV from the valence-band top by a hydrogen-like model.", "At a charge of 0, with one unpaired electron and 46% of the atoms' spin on one V, it has 6 S at 2.34 Å, where W had 6 S at 2.40 Å. At a charge of −1, it has 6 S at 2.34 Å, where W had 6 S at 2.40 Å.", "The defect's own relaxation in HSE06 gained 0.00 eV at +1, 0.00 eV at 0 and 0.00 eV at −1.", "At a charge of 0 the defect can capture an electron from the conduction-band bottom, which frees 1.35 eV. The atoms then move, by 0.8 amu^½ Å in mass-weighted distance, and give 0.01 eV to phonons, so the emission peaks at 1.34 eV. They relax too little within the cell for the phonons' energy to be told from noise, but by a classical estimate the band is 0.05 eV wide at half its height at 300 K. The two states' parabolas cross 45.1 eV up, which is the classical barrier to capture without light. Any error in HSE06's gap passes into these energies. This isn't the light of a transition within V's own d or f shells, which wasn't calculated. With so little relaxation the barrier can't be told from noise either. In our one test, HSE06 put the emission of C in GaN 0.6 eV too low."]}, "run_times": {"this_property": ["Our DFT code, r²SCAN single point, 2 runs (6 atoms): 5 s (98 k-points) and 5 s (432 k-points) on 4 vCPUs (AMD EPYC).", "Our DFT code, r²SCAN single point with band energies, 4 runs (6 atoms): from 4 s (98 k-points, bands at 7 k-points) to 5 s (98 k-points, bands at 21 k-points) on 4 vCPUs (AMD EPYC), summing to 18 s.", "Our DFT code, HSE06 single point with band energies (6 atoms, 243 k-points, bands at 4 k-points): 33 s on 16 vCPUs (AMD EPYC).", "Our DFT code, r²SCAN DFPT Γ-point phonons, permittivity and Born charges with their ground state (6 atoms, 243 k-points, 243-point k-mesh for the density and further k-points of its own for the field's response): 18 s on 16 vCPUs (AMD EPYC).", "pydefect, finite-size charge corrections, 17 runs: 2 to 4 s each on 4 vCPUs (AMD EPYC), summing to 43 s.", "Its runs, timed or not, include those on the perfect crystal, and the semilocal search for the defect's structures."]}}